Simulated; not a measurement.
{"film": "amorphous In–Ga–Zn oxide (In:Ga:Zn = 1:1:2)", "defect": "an oxygen vacancy", "series": "Oxygen vacancies in amorphous In–Ga–Zn oxide (In:Ga:Zn = 1:1:2), from site to site", "method": "Plane-wave PAW DFT in our DFT code, at the one k-point (¼, ¼, ¼) and at the film's own fixed lattice. r²SCAN found the structures, with the middle of a smooth cutoff at 330 eV in the searches and then at 540 eV. HSE06, DD-PBE0 and HISS are single points at those structures, at 510 eV. DD-PBE0 has 1/ε∞ = 0.28 of exact exchange, by the film's calculated ε∞, and HISS is a double range-separated hybrid. An even number of electrons was relaxed without spin, and then tested for a lower magnetic state in r²SCAN, but in the hybrids only at saddles with a narrow gap. \"HSE06, relaxed\" is no single point, but has each structure converged again in HSE06. At each charge DFT relaxed starting structures about the site, and for a full shell that stayed there a learned potential proposed more. The lowest form at the site was taken, which needn't be the lowest in the cell. Where hops were searched, it then settled, step by step, into any lower minimum that it reaches with its electrons kept, either over less than 0.2 eV or, if that minimum is no hop away, by a way no higher than its lowest hop. Values are for the settled form unless they say otherwise. A vacancy lies at that O site of the perfect film which is left over when all O are matched to those by the least movement, so it can move while trapped electrons stay on some of the same metals. An ionised one often settles at another site, and its main level then includes that move. Annealing, which wasn't done, would let an ionised one find lower sites and the glass close up further about it, and so raise its levels. A formation energy has the Fermi level at the conduction edge, counts O from ½O₂ and H from ½H₂ at rest, and has Kumagai and Oba's correction for a charge's images. A level (q/q′) is the Fermi level at which those charges tie. Levels are counted from the same method's conduction edge in the perfect cell, with its atoms at rest, so a negative one is in the gap and a positive one in the band. That edge is at Γ, from a 2×2×2 mesh. Electrons that spread over more than a quarter of the atoms are the band's, and give no value. Atoms' shares and charges, lengths and harmonic wavenumbers are r²SCAN's. A free energy adds the ideal gas and three modes for each atom that comes or goes, and no other change in the film's vibrations or edges. To see whether the glass itself had relaxed, each full shell's form was undone, with any missing O put back in the best of up to 25 holes. A form one hop away wasn't, and may include such a gain. It's the end of one of the lowest few hops, and others may end lower. In, Ga and Zn count as bonded to O within 2.65, 2.35 and 2.5 Å, and to H within 2.45, 2.2 and 2.25. A bond to O is broken or made if it passes that by 0.15 Å on both sides. Coordinates are in Å from the O, the vacant site, the H or the middle of two H.", "film's_making": "The film is modelled by 8 cubic, periodic and stoichiometric cells of 162 atoms, with no surface and no hydrogen of their own. A learned potential cooled each from a melt, at 30 K/ps from 1,900 to 700 K, at no pressure. Most compositions were cooled more slowly, but those like this one then tend to crystallise. r²SCAN relaxed the cells to zero pressure, though a cube keeps a shear stress of about 1 GPa, and aged them: it put a vacancy (neutral, and +2) or a proton at each O, or a hydride beside each metal atom, relaxed, undid that and relaxed again, and kept any form that was over 0.04 eV lower with no O–O or metal–metal bond. A wider search can still find lower ones. A sputtered or ALD film isn't made so, and its structure may differ.", "known_errors": "At 34 sites r²SCAN's search was repeated with twice the effort and another seed. Of their 60 forms, 49 kept their energy within 0.05 eV. Seven came out lower, by up to 0.4 eV (about 30% of r²SCAN's gap), and four higher, by up to 0.75. Forms in five compositions were relaxed again in cells eight times as large, in r²SCAN at the lower cutoff and with no new search. Some bare vacancies then gave their electrons to the band, and fell by 0.4 to 1.5 eV (30% of r²SCAN's gap or more), so the small cell can hold forms that a film wouldn't. They were all three neutral ones whose filled level lay within 0.3 eV of the conduction edge, three of 13 from there to 0.7, and seven of nine at +1 within 0.6, but none of 13 deeper forms. With electrons kept at the defect, 39 levels moved by 0.05 eV (root mean square; 4% of that gap), and 81 formation energies by 0.06, but 20 others, in which more than five atoms move over 0.5 Å, by 0.18 (15%). At the same structures, 16 r²SCAN levels differed in VASP by 0.04 eV, and 40 formation energies by 0.07 (root mean squares; 3 and 5% of the gap). From each method's conduction edge, 29 levels lay on average 0.57 eV higher in r²SCAN than in the RPA with G₀W₀'s edge, and 0.40 higher in HSE06 (19 and 14% of G₀W₀'s gap). DD-PBE0's and HISS's differed from the RPA's by 2 and 5% of it (root mean squares), though their gaps are 17% wider. Where the ionised vacancy barely stays at its site, how far it settles depends on the search. ", "lab_check": "We found no measured thermodynamic level or formation energy of this defect in an amorphous film, so those and their trends with composition are unchecked. In crystalline ZnO, each method makes the vacancy deep, with no stable +1 charge, as is observed. Its filled level's depth there was 32% (1.0 eV) less than its absorption peak's energy in HSE06, which misses our bar of 0.8 eV, and 9 to 11% less in DD-PBE0 and HISS. With no bar set, 53 neutral vacancies' filled levels in amorphous InGaZnO₄ were compared with the mean optical depths of states in two sorts of transistor, which were put down to vacancies only by comparison with DFT. On average HSE06's were 17 and 31% too shallow, DD-PBE0's 36 and 13% too deep, and HISS's within 15%. HSE06's gap of amorphous InGaZnO₄ is 21% under measured ones, and DD-PBE0's and HISS's are 8 to 9% over.", "cell": {"atoms": "In18 Ga18 Zn36 O90", "side_Å": 12.8, "film's_density_g/cm³": 5.67}, "site": "cell 6, site 120 (GaZn3), an O that was chosen at random, apart from its cell's others", "that_O_in_the_perfect_film": {"its_metals_(and_how_many_O_each_has)": "Ga at 1.86 Å (4 O), Zn at 2.00 Å (4 O), Zn at 2.04 Å (5 O), Zn at 2.09 Å (5 O)", "Bader_charge_e": -1.33, "electron's_potential_energy_over_the_mean_at_O_eV": 0.05, "atoms_within_3.5_Å_xyz": "O 0.00 0.00 0.00; Ga 0.75 0.56 -1.61; Zn -1.84 0.60 0.48; Zn 0.27 -1.76 0.99; Zn 1.02 1.09 1.46; O 0.77 -0.63 2.55; O -2.61 -1.10 -0.05; O -0.14 -0.57 -2.78; In -1.54 -1.69 -1.69; O 2.51 0.03 -1.43; O 0.04 2.22 -1.89; O -0.41 2.61 1.24; O -0.56 -3.00 -0.37; O -2.10 0.40 2.42; O 2.41 2.22 0.41; O 2.24 -2.30 0.90; O -2.77 1.93 -0.66"}, "cell's_gap_eV": {"r²SCAN": 1.37, "HSE06": 2.51, "DD-PBE0": 3.5, "HISS": 3.43, "HSE06, relaxed": 2.55}, "calculated_static_permittivity_in_the_correction": 11.5, "charges": [{"charge": "+2", "starting_structures": "29, of which 2 went to another place or bonding", "has_settled_at_another_O_site": {"its_metals_(and_how_many_O_each_has)": "Zn at 1.95 Å (4 O), Zn at 1.99 Å (5 O), Zn at 2.06 Å (5 O), In at 2.16 Å (6 O)", "Bader_charge_e": -1.28, "electron's_potential_energy_over_the_mean_at_O_eV": 0.38}, "from_the_chosen_site_Å": 2.73, "film's_change": {"furthest_move": "O by 2.47 Å", "move_over_0.5_Å": "4 O and 3 Zn", "bonds_broken": "1 In–O and 5 Zn–O", "bonds_made": "1 Ga–O and 3 Zn–O"}, "atoms_within_3.5_Å_xyz": "Zn -0.56 -1.16 -1.58; Zn 1.29 -1.17 1.07; O 1.08 -1.59 -0.78; O 0.30 0.14 2.28; Zn 0.28 1.99 -1.15; In -1.37 1.16 1.58; O -0.66 0.69 -2.29; O 0.28 2.38 0.74; O -1.88 -2.28 -0.26; O -2.79 1.05 -0.09; O 2.87 0.14 1.31; In 1.90 1.86 1.99; Zn -3.20 -0.89 0.32; O -2.59 -0.54 2.17", "formation_energy_eV": {"r²SCAN": 2.59, "HSE06": 2.73, "DD-PBE0": 3.57, "HISS": 3.51, "HSE06, relaxed": 2.78}, "of_which_the_images'_correction_in_r²SCAN_eV": 0.5, "formation_energy_at_the_chosen_site,_before_it_settles_eV": {"r²SCAN": 3.45, "HSE06": 3.7, "DD-PBE0": 4.57, "HISS": 4.64, "HSE06, relaxed": 3.75}}, {"charge": "+1", "starting_structures": "3, of which 1 gave electrons to the conduction band", "trapped_electrons": {"of_the_highest_filled_level": "Ga with 3 O has 21% (and gains 0.43 e), Zn with 4 O has 7% (and gains 0.10 e), Zn with 4 O has 5% (and gains 0.09 e)", "closest_of_those_metals": "Ga–Zn at 3.35 Å, against 3.33 in the perfect film"}, "film's_change": {"furthest_move": "O by 0.23 Å"}, "trapped_electrons'_Kohn–Sham_level_eV": {"r²SCAN": -0.38, "HSE06": -0.88, "DD-PBE0": -1.74, "HISS": -1.35, "HSE06, relaxed": -0.99}, "formation_energy_eV": {"r²SCAN": 4.38, "HSE06": 4.45, "DD-PBE0": 4.94, "HISS": 5.25, "HSE06, relaxed": 4.48}, "of_which_the_images'_correction_in_r²SCAN_eV": 0.15}, {"charge": "0", "starting_structures": "35, of which 9 gave electrons to the conduction band", "trapped_electrons": {"of_the_highest_filled_level": "Ga with 3 O has 19% (and gains 0.77 e), Zn with 3 O has 13% (and gains 0.30 e), Zn with 4 O has 6% (and gains 0.12 e)", "closest_of_those_metals": "Ga–Zn at 2.68 Å, against 3.33 in the perfect film"}, "film's_change": {"furthest_move": "Ga by 0.45 Å"}, "atoms_within_3.5_Å_xyz": "Ga 0.48 0.46 -1.26; Zn -1.60 0.53 0.41; Zn 0.24 -1.78 0.98; Zn 1.12 1.21 1.51; O 0.78 -0.54 2.39; O 2.34 0.01 -1.27; O -0.16 -0.58 -2.72; O -2.57 -1.12 -0.05; O 0.01 2.18 -1.85; O -0.36 2.60 1.24; In -1.60 -1.74 -1.75; O -0.56 -2.98 -0.38; O -2.04 0.41 2.36; O 2.20 -2.32 0.91; O 2.43 2.27 0.44; O -2.75 1.88 -0.64", "trapped_electrons'_Kohn–Sham_level_eV": {"r²SCAN": -0.51, "HSE06": -1.14, "DD-PBE0": -2.02, "HISS": -1.66, "HSE06, relaxed": -1.17}, "formation_energy_eV": {"r²SCAN": 4.24, "HSE06": 4.04, "DD-PBE0": 4.12, "HISS": 4.53, "HSE06, relaxed": 4.03}}], "level_(+2/0)_from_the_conduction_edge_eV": {"r²SCAN": 0.82, "HSE06": 0.65, "DD-PBE0": 0.27, "HISS": 0.51, "HSE06, relaxed": 0.63}, "stable_charge_at_the_conduction_edge,_before_any_hop": {"r²SCAN": "+2", "HSE06": "+2", "DD-PBE0": "+2", "HISS": "+2", "HSE06, relaxed": "+2"}, "those_methods_agree_on_it": true, "levels_with_every_charge_at_the_chosen_site_eV": {"(+2/0)": {"r²SCAN": 0.39, "HSE06": 0.17, "DD-PBE0": -0.22, "HISS": -0.06, "HSE06, relaxed": 0.14}, "(+2/+1)": {"r²SCAN": 0.92, "HSE06": 0.75, "DD-PBE0": 0.38, "HISS": 0.6, "HSE06, relaxed": 0.73}, "(+1/0)": {"r²SCAN": -0.14, "HSE06": -0.41, "DD-PBE0": -0.82, "HISS": -0.71, "HSE06, relaxed": -0.44}}, "correlation_energy_U_there,_the_second_electron's_level_less_the_first's_eV": {"r²SCAN": -1.06, "HSE06": -1.16, "DD-PBE0": -1.2, "HISS": -1.32, "HSE06, relaxed": -1.17}, "notes": ["At charge +2, the film doesn't go back once the defect is undone, but in r²SCAN stays 0.06 eV over where it began.", "At charge +1, in r²SCAN, the highest filled level lies over the conduction edge or within 0.6 eV of it, so in a larger cell the band may take its electrons."], "note_on_the_runs": "A run of rough relaxations has up to four, with the time of all and the steps of the longest.", "run_times": ["rough r²SCAN relaxations of a search, in our DFT code, 36 runs (161 to 162 atoms): 56 to 692 s each on 8 vCPUs (AMD EPYC, Intel Xeon).", "relaxations with a learned potential, and not DFT, 2 runs (161 atoms): 6 s each on one shared H100.", "r²SCAN relaxation and single point, in our DFT code, 5 runs (161 to 162 atoms): 194 to 392 s each on 8 vCPUs (AMD EPYC, Intel Xeon).", "single points in HSE06, DD-PBE0, HISS, with the search for lower states, in our DFT code, 5 runs (161 to 162 atoms): 35 to 123 s each on one H200.", "HSE06 relaxation and single point, in our DFT code, 5 runs (161 to 162 atoms): 19 to 50 s each on one H200.", "rough r²SCAN relaxations of a search, in our DFT code (161 atoms): 392 s on 4 vCPUs (Intel Xeon).", "the molecule O₂ in each method, in our DFT code (2 atoms): 54 s on one H200.", "r²SCAN force constants by finite differences, in our DFT code (162 atoms): 281 s on 8 vCPUs (AMD EPYC).", "r²SCAN relaxation and single point, in our DFT code (162 atoms): 12 s on one H200.", "single points in r²SCAN, HSE06, DD-PBE0, HISS, with the search for lower states, in our DFT code (162 atoms): 113 s on one H200.", "single points in HSE06, with the search for lower states, in our DFT code (162 atoms): 34 s on one H200."]}